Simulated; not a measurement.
{"formula": "RbCuHfSe2S", "space_group": "Cmcm", "property": "lattice thermal conductivity", "of": {"temperature_K": 300}, "method": {"name": "the phonons' Boltzmann equation with three-phonon, four-phonon and isotope scattering, and wave-like tunnelling between branches, on forces from r²SCAN", "program": "The DFT code, phono3py 4.13 and FourPhonon 1.3, with our own scripts for the force constants", "known_error": "In our test of r²SCAN near 300 K on 44 crystals that are bonded in three dimensions, it lay typically 13% above single crystals' measured values and 50% above polycrystals', and one in ten was off by a factor of 2."}, "notes": ["The crystal is taken as perfectly ordered, and any mixing of its elements on one kind of site, as in a solid solution, would usually lower the conductivity, and greatly if their masses differ widely.", "The conductivity is a mean over directions, for the perfect lattice as it is at 0 K, whether or not that survives to this temperature.", "The force constants were fitted to the forces in 118 randomly displaced supercells, with Born charges found by perturbation theory with r²SCAN.", "The strongest bonds set the cubic forces' share, which says little of a loosely held atom.", "The carriers' medians are weighted by the heat that each mode carries, and that of the free path needn't be the product of the other two. These medians follow whichever modes still carry the heat, so more scattering can raise them.", "The carriers' speed along a direction is only its part that way, and the figures that name no direction are of the mean.", "Branches are counted from the lowest at each wavevector.", "The phonons' mesh has 630 wavevectors, and a listed mode's share of the heat is that of all its equivalent wavevectors together. The modes nearest Γ also stand for the longer waves that the mesh misses, so their shares, and those of the lowest frequencies, depend on the mesh.", "Tunnelling between branches is in the conductivity, and is left out of the shares of the heat and of the medians.", "Wavevectors q are in the reciprocal axes of the conventional cell. After ≡ comes the shortest equivalent one.", "The values leave out spin–orbit coupling.", "The remaining notes are on the crystal's structure and ground state.", "r²SCAN puts Cu's and Ag's filled d levels too high, so such a compound's gap is typically 0.6 to 1.1 eV too narrow, and can close."], "values": {"conductivity_W_per_m_K": 2.1, "conductivity_by_axis_W_per_m_K": {"a": 2.9, "b": 0.56, "c": 2.7}, "isotopically_pure_conductivity_W_per_m_K": 2.1, "conductivity_in_100_nm_grains_W_per_m_K": 1.7, "conductivity_by_axis_within_one_100_nm_grain_W_per_m_K": {"a": 2.4, "b": 0.45, "c": 2.3}, "frequency_below_which_heat_is_carried_in_100_nm_grains_cm-1": {"50%": 52, "90%": 128}, "percent_of_heat_by_the_lowest_three_branches_in_100_nm_grains": 51, "lattice_thermal_diffusivity_mm2_per_s": 1.3, "isochoric_heat_capacity_MJ_per_m3_K": 1.64, "heat_carriers": {"median_free_path_nm": 15, "median_speed_km_per_s": 2.0, "median_lifetime_ps": 8.3, "percent_of_heat_capacity_that_carries_half_the_heat": 2.7}, "heat_carriers_along_the_best_direction": {"median_speed_km_per_s": 1.7, "median_lifetime_ps": 8.1, "percent_of_heat_capacity_that_carries_half_the_heat": 1.6}, "heat_carriers_along_the_worst_direction": {"median_speed_km_per_s": 1.1, "median_lifetime_ps": 12, "percent_of_heat_capacity_that_carries_half_the_heat": 0.27}, "frequency_below_which_heat_is_carried_cm-1": {"50%": 47, "90%": 119}, "percent_of_heat_by_frequency_cm-1": {"0 to 20": 8, "20 to 40": 32, "40 to 60": 26, "60 to 80": 14, "80 to 100": 5, "100 to 120": 5, "120 to 140": 3, "140 to 160": 2, "over 160": 4}, "percent_of_heat_by_branch": {"1": 15, "2": 22, "3": 21, "4": 6, "5": 5, "6": 1, "7 to 36": 30}, "modes_that_carry_the_most_heat": [{"branch": 3, "at": "q = (1/15, 0, 0)", "equivalent_wavevectors": 2, "frequency_cm-1": 24, "speed_km_per_s": 4.1, "lifetime_ps": 64, "percent_of_heat": 4.6}, {"branch": 3, "at": "q = (1/15, 0, 1/7)", "equivalent_wavevectors": 4, "frequency_cm-1": 30, "speed_km_per_s": 3.9, "lifetime_ps": 21, "percent_of_heat": 2.3}, {"branch": 3, "at": "q = (1/15, 1/3, 1/7)", "equivalent_wavevectors": 8, "frequency_cm-1": 34, "speed_km_per_s": 3.4, "lifetime_ps": 13, "percent_of_heat": 2.2}, {"branch": 2, "at": "q = (0, 0, 1/7)", "equivalent_wavevectors": 2, "frequency_cm-1": 11, "speed_km_per_s": 2.2, "lifetime_ps": 130, "percent_of_heat": 2.0}, {"branch": 2, "at": "q = (1/15, 0, 0)", "equivalent_wavevectors": 2, "frequency_cm-1": 13, "speed_km_per_s": 2.1, "lifetime_ps": 62, "percent_of_heat": 1.2}, {"branch": 3, "at": "q = (1/15, 1/3, 0)", "equivalent_wavevectors": 4, "frequency_cm-1": 29, "speed_km_per_s": 3.4, "lifetime_ps": 12, "percent_of_heat": 1.2}, {"branch": 3, "at": "q = (0, 1/3, 1/7)", "equivalent_wavevectors": 4, "frequency_cm-1": 29, "speed_km_per_s": 3.8, "lifetime_ps": 9.0, "percent_of_heat": 1.2}, {"branch": 2, "at": "q = (1/15, 1/3, 1/7)", "equivalent_wavevectors": 8, "frequency_cm-1": 25, "speed_km_per_s": 2.6, "lifetime_ps": 11, "percent_of_heat": 1.1}], "heat_capacity_weighted_anharmonic_linewidth_percent_of_frequency": 3.7, "cubic_forces_at_classical_thermal_displacements_percent_of_harmonic": 21, "four_phonon_percent_of_heat_carrying_phonons_scattering": 14, "tunnelling_percent_of_conductivity": 8}, "structure": {"cell": {"a": 3.844, "b": 15.109, "c": 9.923}, "sites": [["Rb", "4c", 0, 0.2626, 0.25], ["Cu", "4c", 0, 0.5333, 0.25], ["Hf", "4a", 0, 0, 0], ["Se", "8f", 0, 0.3791, 0.5478], ["S", "4c", 0, 0.9472, 0.25]], "relaxed_in": "r²SCAN", "starting_structure": "a calculated one from the Open Quantum Materials Database"}, "ground_state": {"method": "r²SCAN", "program": "dft", "energy_above_hull_meV_per_atom": 0, "magnetic_order": "none"}, "notes_on_the_results": {"notes": ["The conductivity would be 22% higher without four-phonon scattering, and 4% lower in the relaxation-time approximation.", "Our own correction for the longest sound waves, which phono3py's mesh samples poorly, gives 8% of the conductivity.", "The grains' walls are taken to scatter every phonon. The conductivity in grains includes 0.18 W/(m K) of tunnelling, which was calculated again with the walls' scattering added to the modes' widths. The values by axis within one grain include tunnelling.", "Tunnelling isn't calculated again for the mean values without four-phonon scattering and with one isotope of each element, but is held at 0.17 W/(m K).", "By the fitted force constants, the lowest optical mode at Γ is 34 cm⁻¹, moving the atoms mostly along c, with 66% of its kinetic energy on Hf, 14% on Se and 11% on Rb; and the lowest mode of the waves that double the cell, at the zone-boundary point q = (1, 0, 0) ≡ (0, 1, 0), is 25 cm⁻¹, moving the atoms mostly along a, with 52% of its kinetic energy on Hf and 33% on Se. Under 40 cm⁻¹ the fit can be off by tens of cm⁻¹, and can hide a weak instability. A mode can be low because its atoms are heavy, so these shares needn't show which atom is held most loosely.", "A separate calculation of its harmonic spectrum, by frozen waves, found no imaginary mode at its own wavevectors."]}, "run_times": {"this_property": ["Drawing of randomly displaced supercells: 1 s on 4 vCPUs (Intel Xeon).", "r²SCAN single point, 106 runs: from 9 s (60 atoms, 5 k-points) to 77 s (60 atoms, 6 k-points) on 16 vCPUs, summing to 55 min.", "r²SCAN single point, 16 runs (36 atoms, 2×2×2 k-mesh): 52 to 69 s each on 4 vCPUs (Intel Xeon), summing to 16 min.", "r²SCAN DFPT permittivity and Born charges with their ground state (12 atoms, 144 k-points, 972-point k-mesh for the density and further k-points of its own for the field's response): 9.2 min on 16 vCPUs (Intel Xeon).", "phono3py and FourPhonon, phonon Boltzmann transport with three-phonon scattering and randomly sampled four-phonon processes, after a fit of force constants to given forces (12 atoms, 630 three-phonon q-points): 3.8 min on 16 vCPUs (AMD EPYC).", "Together these used 19 vCPU-hours."]}}